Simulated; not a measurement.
{"series": "Ions by the loss of Cl from SiClₙI, in the gas", "what_changes": "the number of Cl ligands, n", "about": "These values are gathered from the members' own records, and the series may have further members that aren't given here. A pair of members is compared in the methods that have both. The methods disagree on it if two put it in opposite orders, each by more than any stated margin, and it's otherwise too close to tell if one is within that margin. Signs are counted likewise. A percentage is null where the mean size is within the margin. Agreement between methods doesn't show that they're right.", "quantities": [{"quantity": "the threshold at 0 K of dissociative attachment, with the electron on what is lost, in eV", "methods_and_checks": ["A threshold is the least energy that an electron has to bring for the parts at rest, with no barrier or resonance calculated, and a negative one means that the step gives out energy. Single points in PySCF, in a triple-zeta basis with diffuse functions (quadruple zeta for CCSD(T)), on ωB97X-D3(BJ) structures, with a shared spin–orbit shift and, unless the value is vertical, zero-point energy. A member may never have been made. Each ion has the lowest form that any start reached. Other isomers weren't searched for, and may lie lower. Thresholds of attachment aren't checked against measurements."], "members": [{"member": "e⁻ + SiClI → SiI + Cl⁻", "ωB97M-V": 0.81, "PBE0-D3(BJ)": 0.74, "r²SCAN-D4": 0.71, "B2GP-PLYP-D3(BJ)": 0.73, "CCSD(T)": 0.71}, {"member": "e⁻ + SiCl2I → SiClI + Cl⁻", "ωB97M-V": -0.78, "PBE0-D3(BJ)": -0.47, "r²SCAN-D4": -0.4, "B2GP-PLYP-D3(BJ)": -0.6, "CCSD(T)": -0.68}, {"member": "e⁻ + SiCl3I → SiCl2I + Cl⁻", "ωB97M-V": 1.02, "PBE0-D3(BJ)": 0.9, "r²SCAN-D4": 0.82, "B2GP-PLYP-D3(BJ)": 0.95, "CCSD(T)": 1.01}], "agreement": {"margin": 0.05, "all methods": {"on_each_member's_sign": {"agree": 3, "disagree": 0}, "on_each_pair's_order": {"agree": 3, "disagree": 0}}, "PBE0-D3(BJ) against ωB97M-V": {"on_each_member's_sign": {"agree": 3, "disagree": 0}, "on_each_pair's_order": {"agree": 3, "disagree": 0}, "mean_difference": 0.04, "mean_absolute_difference_as_percent_of_the_mean_size": 19.2, "mean_absolute_difference_in_changes_between_members_as_percent_of_their_mean_size": 23.9}, "r²SCAN-D4 against ωB97M-V": {"on_each_member's_sign": {"agree": 3, "disagree": 0}, "on_each_pair's_order": {"agree": 3, "disagree": 0}, "mean_difference": 0.0267, "mean_absolute_difference_as_percent_of_the_mean_size": 26.1, "mean_absolute_difference_in_changes_between_members_as_percent_of_their_mean_size": 32.2}, "B2GP-PLYP-D3(BJ) against ωB97M-V": {"on_each_member's_sign": {"agree": 3, "disagree": 0}, "on_each_pair's_order": {"agree": 3, "disagree": 0}, "mean_difference": 0.01, "mean_absolute_difference_as_percent_of_the_mean_size": 12.6, "mean_absolute_difference_in_changes_between_members_as_percent_of_their_mean_size": 14.4}, "CCSD(T) against ωB97M-V": {"on_each_member's_sign": {"agree": 3, "disagree": 0}, "on_each_pair's_order": {"agree": 3, "disagree": 0}, "mean_difference": -0.00333, "mean_absolute_difference_as_percent_of_the_mean_size": 8.0, "mean_absolute_difference_in_changes_between_members_as_percent_of_their_mean_size": 11.1}}}, {"quantity": "the threshold at 0 K of dissociative ionisation, in eV", "methods_and_checks": ["A threshold is the least energy that an electron has to bring for the parts at rest, with no barrier or resonance calculated, and a negative one means that the step gives out energy. Single points in PySCF, in a triple-zeta basis with diffuse functions (quadruple zeta for CCSD(T)), on ωB97X-D3(BJ) structures, with a shared spin–orbit shift and, unless the value is vertical, zero-point energy. A member may never have been made. Each ion has the lowest form that any start reached. Other isomers weren't searched for, and may lie lower. The check that follows covers only the members that are marked as within it. On 16 measured thresholds of dissociative ionisation (of halomethanes, three hydrides and three carbonyls), ωB97M-V is off by a mean of 0.25 eV (2.1%), which passes the limit of 3% that was set beforehand, as do its trends."], "members": [{"member": "e⁻ + SiClI → SiI⁺ + Cl + 2 e⁻", "ωB97M-V": 11.48, "PBE0-D3(BJ)": 11.59, "r²SCAN-D4": 11.63, "B2GP-PLYP-D3(BJ)": 11.39, "CCSD(T)": 11.42}, {"member": "e⁻ + SiCl2I → SiClI⁺ + Cl + 2 e⁻", "ωB97M-V": 11.93, "PBE0-D3(BJ)": 12.01, "r²SCAN-D4": 12.02, "B2GP-PLYP-D3(BJ)": 11.89, "CCSD(T)": 11.93}, {"member": "e⁻ + SiCl3I → SiCl2I⁺ + Cl + 2 e⁻", "ωB97M-V": 12.14, "PBE0-D3(BJ)": 12.11, "r²SCAN-D4": 12.11, "B2GP-PLYP-D3(BJ)": 12.02, "CCSD(T)": 12.1}], "agreement": {"margin": 0.05, "all methods": {"on_each_member's_sign": {"agree": 3, "disagree": 0}, "on_each_pair's_order": {"agree": 3, "disagree": 0}}, "PBE0-D3(BJ) against ωB97M-V": {"on_each_member's_sign": {"agree": 3, "disagree": 0}, "on_each_pair's_order": {"agree": 3, "disagree": 0}, "mean_difference": 0.0533, "mean_absolute_difference_as_percent_of_the_mean_size": 0.6, "mean_absolute_difference_in_changes_between_members_as_percent_of_their_mean_size": 21.2}, "r²SCAN-D4 against ωB97M-V": {"on_each_member's_sign": {"agree": 3, "disagree": 0}, "on_each_pair's_order": {"agree": 3, "disagree": 0}, "mean_difference": 0.07, "mean_absolute_difference_as_percent_of_the_mean_size": 0.8, "mean_absolute_difference_in_changes_between_members_as_percent_of_their_mean_size": 27.3}, "B2GP-PLYP-D3(BJ) against ωB97M-V": {"on_each_member's_sign": {"agree": 3, "disagree": 0}, "on_each_pair's_order": {"agree": 3, "disagree": 0}, "mean_difference": -0.0833, "mean_absolute_difference_as_percent_of_the_mean_size": 0.7, "mean_absolute_difference_in_changes_between_members_as_percent_of_their_mean_size": 12.1}, "CCSD(T) against ωB97M-V": {"on_each_member's_sign": {"agree": 3, "disagree": 0}, "on_each_pair's_order": {"agree": 3, "disagree": 0}, "mean_difference": -0.0333, "mean_absolute_difference_as_percent_of_the_mean_size": 0.3, "mean_absolute_difference_in_changes_between_members_as_percent_of_their_mean_size": 9.1}}}, {"quantity": "the threshold at 0 K of dissociative attachment, with the electron on what remains, in eV", "methods_and_checks": ["A threshold is the least energy that an electron has to bring for the parts at rest, with no barrier or resonance calculated, and a negative one means that the step gives out energy. Single points in PySCF, in a triple-zeta basis with diffuse functions (quadruple zeta for CCSD(T)), on ωB97X-D3(BJ) structures, with a shared spin–orbit shift and, unless the value is vertical, zero-point energy. A member may never have been made. Each ion has the lowest form that any start reached. Other isomers weren't searched for, and may lie lower. Thresholds of attachment aren't checked against measurements."], "members": [{"member": "e⁻ + SiClI → SiI⁻ + Cl", "ωB97M-V": 2.98, "PBE0-D3(BJ)": 2.69, "r²SCAN-D4": 2.65, "B2GP-PLYP-D3(BJ)": 2.8, "CCSD(T)": 2.72}, {"member": "e⁻ + SiCl2I → SiClI⁻ + Cl", "ωB97M-V": 1.38, "PBE0-D3(BJ)": 1.44, "r²SCAN-D4": 1.52, "B2GP-PLYP-D3(BJ)": 1.42, "CCSD(T)": 1.33}, {"member": "e⁻ + SiCl3I → SiCl2I⁻ + Cl", "ωB97M-V": 1.44, "PBE0-D3(BJ)": 1.48, "r²SCAN-D4": 1.55, "B2GP-PLYP-D3(BJ)": 1.47, "CCSD(T)": 1.47}], "agreement": {"margin": 0.05, "all methods": {"on_each_member's_sign": {"agree": 3, "disagree": 0}, "on_each_pair's_order": {"agree": 2, "disagree": 0, "too_close_to_tell": 1}}, "PBE0-D3(BJ) against ωB97M-V": {"on_each_member's_sign": {"agree": 3, "disagree": 0}, "on_each_pair's_order": {"agree": 2, "disagree": 0, "too_close_to_tell": 1}, "mean_difference": -0.0633, "mean_absolute_difference_as_percent_of_the_mean_size": 6.7, "mean_absolute_difference_in_changes_between_members_as_percent_of_their_mean_size": 21.9}, "r²SCAN-D4 against ωB97M-V": {"on_each_member's_sign": {"agree": 3, "disagree": 0}, "on_each_pair's_order": {"agree": 2, "disagree": 0, "too_close_to_tell": 1}, "mean_difference": -0.0267, "mean_absolute_difference_as_percent_of_the_mean_size": 10.0, "mean_absolute_difference_in_changes_between_members_as_percent_of_their_mean_size": 29.4}, "B2GP-PLYP-D3(BJ) against ωB97M-V": {"on_each_member's_sign": {"agree": 3, "disagree": 0}, "on_each_pair's_order": {"agree": 2, "disagree": 0, "too_close_to_tell": 1}, "mean_difference": -0.0367, "mean_absolute_difference_as_percent_of_the_mean_size": 4.3, "mean_absolute_difference_in_changes_between_members_as_percent_of_their_mean_size": 13.8}, "CCSD(T) against ωB97M-V": {"on_each_member's_sign": {"agree": 3, "disagree": 0}, "on_each_pair's_order": {"agree": 3, "disagree": 0}, "mean_difference": -0.0933, "mean_absolute_difference_as_percent_of_the_mean_size": 5.9, "mean_absolute_difference_in_changes_between_members_as_percent_of_their_mean_size": 18.1}}}]}